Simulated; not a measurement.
{"formula": "LiYBe2H8", "space_group": "P-3m1", "property": "electric field gradients and quadrupole couplings", "method": {"name": "r²SCAN", "program": "dft", "known_error": "In our tests on 74 crystals, 83 quadrupole couplings of various elements lay typically 10% from the measured ones, and within 25% four times in five, though small ones can be far off."}, "notes": ["The gradients are for atoms at rest. Vzz is the tensor's principal value of largest size. A coupling is the size of eQVzz/h, for the isotope's tabulated quadrupole moment Q (Stone, IAEA, INDC(NDS)-0833, 2021). A site's number counts its element's sites in the structure's order.", "Our tests had no ²H.", "The remaining notes are on the crystal's structure and ground state.", "The gap in r²SCAN is typically 20 to 30% too narrow, by our tests."], "values": {"sites": {"Li": {"Vzz_1e21_V_per_m2": -0.067, "asymmetry": 0.0, "Vzz_axis": "along c", "isotope": "7Li", "quadrupole_coupling_size_MHz": 0.065, "highest_NQR_line_MHz": 0.032}, "Y": {"Vzz_1e21_V_per_m2": -8.89, "asymmetry": 0.0}, "Be": {"Vzz_1e21_V_per_m2": 0.28, "asymmetry": 0.0, "isotope": "9Be", "quadrupole_coupling_size_MHz": 0.358, "highest_NQR_line_MHz": 0.179}, "H1": {"Vzz_1e21_V_per_m2": 0.58, "asymmetry": 0.0, "isotope": "2H", "quadrupole_coupling_size_MHz": 0.04, "highest_NQR_line_MHz": 0.03}, "H2": {"Vzz_1e21_V_per_m2": 1.05, "asymmetry": 0.53, "isotope": "2H", "quadrupole_coupling_size_MHz": 0.073, "highest_NQR_line_MHz": 0.064}}}, "structure": {"cell": {"a": 4.521, "c": 6.379}, "sites": [["Li", "1a", 0, 0, 0], ["Y", "1b", 0, 0, 0.5], ["Be", "2d", "1/3", "2/3", 0.2781], ["H", "2d", "1/3", "2/3", 0.5082], ["H", "6i", 0.1617, 0.8383, 0.2192]], "relaxed_in": "r²SCAN", "starting_structure": "a calculated one from the Alexandria database"}, "ground_state": {"method": "r²SCAN", "program": "dft", "energy_above_hull_meV_per_atom": 28, "magnetic_order": "none"}, "notes_on_the_results": {"notes": ["The remaining notes are on the crystal's structure and ground state.", "The crystal's relaxation began in space group P-3 with 12 atoms in the primitive cell, and ended within 0.03 Å of the higher symmetry of space group P-3m1."]}, "run_times": {"this_property": ["r²SCAN single point with electric field gradients (12 atoms, 384 k-points): 10 s on 4 vCPUs (Intel Xeon)."]}}